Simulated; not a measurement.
{"material": "Mo(110) on MoN(0001) (δ-MoN structure)", "family": "metal films on conducting carbides and nitrides", "design": {"metal": "Mo(110)", "substrate": "MoN(0001)"}, "interface": "Mo(110) on MoN(0001) (δ-MoN structure)", "metal_structure": "bcc", "model": "A clean film on a clean face, at 0 K. It is strained to a common cell with at least six of its atoms to a layer, and never to a smaller one or a multiple of that, even where the two lattices match, so it usually meets the face at many different sites. The work of adhesion is the work to part them, or twice the metal's surface energy if that is less. The contact angle follows from it by the Young–Dupré equation.", "method": "r²SCAN+rVV10 with PAW at 450 eV, in the DFT code. The learned potential PET-MAD searched for the face's reconstruction and the film's placing, and DFT relaxed the lowest that it found, with the ceramic's lower half held and the film's outer layers rigid. There is no dipole correction. Each material's crystal and surface energy, and an insulator's band edges, were calculated once beforehand, and aren't among this design's timed runs.", "check_against_measurements": {"summary": "The work of adhesion was compared with published wetting, mostly read at second hand (Samsonov 1980, Xiao 1996, Nicholas 1998, Frage 2002, and others). Nearly all is of liquid drops, whose works were divided by 0.78, the median ratio of the liquids' measured tensions to the calculated surface energies. Only six pairs on these crystals were scored, too few for a verdict. Changes between Ag, Cu, Co and Ni on TiN were 0.89 J/m² off, against 1.68 for predicting none. The one change of substrate was 2.7 J/m² off, against a single doubtful angle for Co on ZrN, so the least change is supported only for a change of metal. On TiN and TiC, Ag, Cu, Co and Sn came out 0.5 to 1.2 J/m² too high. Pairs that reacted in the laboratory or were disputed were left out, though some are allowed here, such as Co on TiC. The angle was not scored, and the height is unchecked. Those six are all on the rock salt structure. Two that were found later, Cu on Mo₂C and Ag on Ti₂SnC, were missed by 0.1 and 0.2 J/m². The second was calculated to wet fully, so its value is just twice silver's surface energy. The other structures are unchecked, as are films of Sb, Bi and compounds.", "properties": {"work of adhesion": {"bar": "missed, with an error in a change of 1.30 J/m² where at most 0.45 was allowed, on 4 independent changes where 8 were needed", "least_change_taken_as_resolved": "1.5 J/m²"}}}, "work_of_adhesion_J_per_m2": 4.98, "work_to_part_J_per_m2": 4.98, "work_to_part_before_sides_relax_J_per_m2": 6.22, "work_to_part_by_PET_MAD_J_per_m2": 4.25, "given_back_as_sides_relax_J_per_m2": {"film": 0.42, "ceramic": 0.82}, "contact_angle_degrees": 61, "metal_surface_energy_J_per_m2": 3.37, "ceramic_surface_energy_mean_of_both_faces_J_per_m2": 2.77, "first_layer_above_highest_ceramic_atom_angstrom": 0.98, "first_layer_to_nearest_ceramic_atom": {"Mo–N": {"least_angstrom": 2.01, "mean_angstrom": 2.13, "film_atoms": 12, "film_atoms_near_the_least": 11, "near_means_within_angstrom": 0.35}, "Mo–Mo": {"least_angstrom": 2.77, "mean_angstrom": 2.9, "film_atoms": 12, "film_atoms_near_the_least": 12, "near_means_within_angstrom": 0.35}}, "in_the_top_angstrom_of_a_cell_of_the_bare_face": "2 N", "area_angstrom2": 85.1, "film_principal_strains": [0.0512, -0.0344], "angle_as_laid_between_film_shortest_in_plane_bond_and_face_shortest_repeat_degrees": 0.0, "k_mesh": [5, 2, 1], "crystals": ["MoN is indexed in P63mc, with a = 5.723 Å, c = 5.630 Å, as DFT relaxed it. It started from the Crystallography Open Database's entry 1532798, which PET-MAD relaxed first."], "structure_relaxed_by_PET_MAD": {"cell_angstrom": [[5.723, 0.0, 0.0], [-2.862, 14.87, 0.0], [0.0, 0.0, 29.817]], "elements": ["N", "N", "N", "N", "N", "N", "N", "N", "N", "Mo", "Mo", "Mo", "Mo", "Mo", "Mo", "Mo", "Mo", "Mo", "Mo", "Mo", "Mo", "N", "N", "N", "N", "N", "N", "N", "N", "N", "N", "N", "N", "Mo", "Mo", "Mo", "Mo", "Mo", "Mo", "Mo", "Mo", "Mo", "Mo", "Mo", "Mo", "N", "N", "N", "N", "N", "N", "N", "N", "N", "N", "N", "N", "Mo", "Mo", "Mo", "Mo", "Mo", "Mo", "Mo", "Mo", "Mo", "Mo", "Mo", "Mo", "N", "N", "N", "N", "N", "N", "N", "N", "N", "N", "N", "N", "Mo", "Mo", "Mo", "Mo", "Mo", "Mo", "Mo", "Mo", "Mo", "Mo", "Mo", "Mo", "N", "N", "N", "Mo", "Mo", "Mo", "Mo", "Mo", "Mo", "Mo", "Mo", "Mo", "Mo", "Mo", "Mo", "Mo", "Mo", "Mo", "Mo", "Mo", "Mo", "Mo", "Mo", "Mo", "Mo", "Mo", "Mo", "Mo", "Mo", "Mo", "Mo", "Mo", "Mo", "Mo", "Mo", "Mo", "Mo", "Mo", "Mo", "Mo", "Mo", "Mo", "Mo", "Mo", "Mo", "Mo", "Mo", "Mo", "Mo", "Mo", "Mo"], "positions_angstrom": [[2.853, 3.297, 5.509], [-0.009, 8.253, 5.509], [2.853, 13.21, 5.509], [1.432, 0.835, 5.507], [4.294, 5.792, 5.507], [1.432, 10.748, 5.507], [1.422, 5.79, 5.5], [-1.439, 10.746, 5.5], [4.284, 0.833, 5.5], [5.722, -0.0, 6.669], [2.86, 4.956, 6.669], [-0.001, 9.913, 6.669], [4.248, 2.454, 6.607], [1.387, 7.411, 6.607], [-1.475, 12.368, 6.607], [1.474, 2.451, 6.612], [-1.388, 7.408, 6.612], [1.474, 12.365, 6.612], [2.859, 0.045, 6.61], [-0.003, 5.002, 6.61], [2.859, 9.958, 6.61], [0.003, 3.298, 7.914], [2.865, 8.255, 7.914], [0.003, 13.212, 7.914], [1.44, 0.82, 8.093], [4.302, 5.777, 8.093], [1.44, 10.734, 8.093], [4.271, 0.84, 8.061], [1.409, 5.797, 8.061], [-1.452, 10.754, 8.061], [2.863, 3.303, 8.106], [0.001, 8.26, 8.106], [2.863, 13.216, 8.106], [5.654, 0.058, 9.484], [2.792, 5.015, 9.484], [-0.07, 9.971, 9.484], [1.321, 2.517, 9.449], [4.182, 7.473, 9.449], [1.321, 12.43, 9.449], [0.048, 4.83, 9.457], [2.91, 9.787, 9.457], [0.048, 14.743, 9.457], [4.413, 2.506, 9.453], [1.551, 7.462, 9.453], [-1.311, 12.419, 9.453], [2.862, 1.652, 10.747], [-0.0, 6.609, 10.747], [2.862, 11.566, 10.747], [4.292, 4.131, 10.925], [1.43, 9.088, 10.925], [-1.432, 14.044, 10.925], [0.0, 1.651, 10.925], [2.862, 6.608, 10.925], [0.0, 11.565, 10.925], [1.432, 4.131, 10.925], [-1.43, 9.088, 10.925], [1.432, 14.044, 10.925], [-2.869, 14.78, 12.338], [2.879, 4.89, 12.31], [0.039, 9.842, 12.308], [4.184, 2.456, 12.281], [1.328, 7.415, 12.288], [-1.529, 12.366, 12.29], [1.524, 2.463, 12.296], [-1.335, 7.421, 12.302], [1.543, 12.362, 12.278], [2.86, 0.132, 12.255], [-0.059, 5.091, 12.273], [2.866, 10.039, 12.273], [-0.093, 3.313, 13.677], [2.869, 8.267, 13.689], [0.026, 13.217, 13.642], [1.367, 0.843, 13.718], [4.233, 5.798, 13.743], [1.475, 10.74, 13.747], [4.316, 0.85, 13.746], [1.413, 5.785, 13.699], [-1.358, 10.739, 13.701], [2.606, 3.28, 16.336], [0.04, 8.223, 16.329], [2.953, 13.158, 16.166], [5.742, 0.082, 15.16], [2.823, 4.965, 15.071], [0.112, 9.886, 15.056], [1.282, 2.499, 15.045], [-1.459, 7.442, 15.1], [1.473, 12.411, 15.043], [-0.105, 4.935, 15.078], [2.905, 9.883, 15.107], [2.796, -0.025, 15.006], [4.155, 2.548, 15.053], [1.456, 7.463, 15.045], [-1.294, 12.404, 15.059], [3.939, 0.516, 16.562], [1.288, 5.758, 16.344], [-1.281, 10.675, 16.322], [2.455, 14.125, 17.873], [5.444, 13.876, 17.578], [4.935, 16.408, 17.597], [3.924, 18.988, 17.655], [2.702, 21.44, 17.669], [1.508, 23.918, 17.675], [0.419, 26.494, 17.684], [2.269, 16.71, 17.596], [1.114, 18.979, 17.627], [5.7, 21.433, 17.527], [4.517, 23.868, 17.589], [3.42, 26.304, 17.538], [1.618, 12.796, 19.91], [4.527, 12.775, 19.856], [3.675, 15.274, 19.875], [2.796, 17.788, 19.909], [1.782, 20.258, 19.895], [0.741, 22.718, 19.878], [-0.282, 25.2, 19.862], [6.496, 15.308, 19.905], [5.652, 17.754, 19.869], [4.665, 20.231, 19.856], [3.633, 22.697, 19.855], [2.608, 25.168, 19.852], [2.684, 14.041, 22.094], [5.546, 14.041, 22.094], [4.592, 16.52, 22.094], [3.638, 18.998, 22.094], [2.684, 21.476, 22.094], [1.731, 23.955, 22.094], [0.777, 26.433, 22.094], [1.731, 16.52, 22.094], [0.777, 18.998, 22.094], [5.546, 21.476, 22.094], [4.592, 23.955, 22.094], [3.638, 26.433, 22.094], [1.731, 12.802, 24.317], [4.592, 12.802, 24.317], [3.638, 15.28, 24.317], [2.684, 17.759, 24.317], [1.731, 20.237, 24.317], [0.777, 22.716, 24.317], [-0.177, 25.194, 24.317], [6.5, 15.28, 24.317], [5.546, 17.759, 24.317], [4.592, 20.237, 24.317], [3.638, 22.716, 24.317], [2.684, 25.194, 24.317]]}, "structure_relaxed_by_DFT": {"cell_angstrom": [[5.723, 0.0, 0.0], [-2.862, 14.87, 0.0], [0.0, 0.0, 29.817]], "elements": ["N", "N", "N", "N", "N", "N", "N", "N", "N", "Mo", "Mo", "Mo", "Mo", "Mo", "Mo", "Mo", "Mo", "Mo", "Mo", "Mo", "Mo", "N", "N", "N", "N", "N", "N", "N", "N", "N", "N", "N", "N", "Mo", "Mo", "Mo", "Mo", "Mo", "Mo", "Mo", "Mo", "Mo", "Mo", "Mo", "Mo", "N", "N", "N", "N", "N", "N", "N", "N", "N", "N", "N", "N", "Mo", "Mo", "Mo", "Mo", "Mo", "Mo", "Mo", "Mo", "Mo", "Mo", "Mo", "Mo", "N", "N", "N", "N", "N", "N", "N", "N", "N", "N", "N", "N", "Mo", "Mo", "Mo", "Mo", "Mo", "Mo", "Mo", "Mo", "Mo", "Mo", "Mo", "Mo", "N", "N", "N", "Mo", "Mo", "Mo", "Mo", "Mo", "Mo", "Mo", "Mo", "Mo", "Mo", "Mo", "Mo", "Mo", "Mo", "Mo", "Mo", "Mo", "Mo", "Mo", "Mo", "Mo", "Mo", "Mo", "Mo", "Mo", "Mo", "Mo", "Mo", "Mo", "Mo", "Mo", "Mo", "Mo", "Mo", "Mo", "Mo", "Mo", "Mo", "Mo", "Mo", "Mo", "Mo", "Mo", "Mo", "Mo", "Mo", "Mo", "Mo"], "positions_angstrom": [[2.853, 3.297, 5.509], [-0.009, 8.253, 5.509], [2.853, 13.21, 5.509], [1.432, 0.835, 5.507], [4.294, 5.792, 5.507], [1.432, 10.748, 5.507], [1.422, 5.79, 5.5], [-1.439, 10.746, 5.5], [4.284, 0.833, 5.5], [5.722, -0.0, 6.669], [2.86, 4.956, 6.669], [-0.001, 9.913, 6.669], [4.248, 2.454, 6.607], [1.387, 7.411, 6.607], [-1.475, 12.368, 6.607], [1.474, 2.451, 6.612], [-1.388, 7.408, 6.612], [1.474, 12.365, 6.612], [2.859, 0.045, 6.61], [-0.003, 5.002, 6.61], [2.859, 9.958, 6.61], [0.003, 3.298, 7.914], [2.865, 8.255, 7.914], [0.003, 13.212, 7.914], [1.44, 0.82, 8.093], [4.302, 5.777, 8.093], [1.44, 10.734, 8.093], [4.271, 0.84, 8.061], [1.409, 5.797, 8.061], [-1.452, 10.754, 8.061], [2.863, 3.303, 8.106], [0.001, 8.26, 8.106], [2.863, 13.216, 8.106], [5.654, 0.058, 9.484], [2.792, 5.015, 9.484], [-0.07, 9.971, 9.484], [1.321, 2.517, 9.449], [4.182, 7.473, 9.449], [1.321, 12.43, 9.449], [0.048, 4.83, 9.457], [2.91, 9.787, 9.457], [0.048, 14.743, 9.457], [4.413, 2.506, 9.453], [1.551, 7.462, 9.453], [-1.311, 12.419, 9.453], [2.862, 1.652, 10.747], [0.0, 6.609, 10.747], [2.862, 11.566, 10.747], [4.292, 4.131, 10.925], [1.43, 9.088, 10.925], [-1.432, 14.044, 10.925], [0.0, 1.651, 10.925], [2.862, 6.608, 10.925], [0.0, 11.565, 10.925], [1.432, 4.131, 10.925], [-1.43, 9.088, 10.925], [1.432, 14.044, 10.925], [-2.863, 14.856, 12.29], [2.886, 4.952, 12.271], [0.014, 9.893, 12.269], [4.231, 2.412, 12.268], [1.365, 7.364, 12.262], [-1.486, 12.332, 12.275], [1.466, 2.43, 12.264], [-1.408, 7.378, 12.28], [1.5, 12.326, 12.261], [2.869, 0.134, 12.277], [-0.062, 5.088, 12.291], [2.898, 10.038, 12.293], [-0.118, 3.344, 13.698], [2.892, 8.276, 13.715], [0.054, 13.237, 13.666], [1.385, 0.857, 13.746], [4.234, 5.819, 13.786], [1.495, 10.747, 13.773], [4.328, 0.873, 13.762], [1.408, 5.792, 13.692], [-1.341, 10.751, 13.711], [2.616, 3.303, 16.335], [0.083, 8.244, 16.343], [2.997, 13.205, 16.147], [5.759, 0.122, 15.15], [2.806, 4.988, 15.076], [0.128, 9.901, 15.056], [1.306, 2.557, 15.026], [-1.454, 7.463, 15.16], [1.532, 12.443, 15.036], [-0.066, 4.985, 15.094], [2.959, 9.919, 15.116], [2.822, 0.001, 15.022], [4.139, 2.552, 15.068], [1.449, 7.467, 15.031], [-1.269, 12.401, 15.058], [3.853, 0.524, 16.662], [1.319, 5.788, 16.36], [-1.251, 10.703, 16.317], [2.473, 14.139, 17.852], [5.492, 13.894, 17.612], [4.923, 16.419, 17.605], [3.916, 19.026, 17.688], [2.756, 21.468, 17.71], [1.552, 23.968, 17.685], [0.492, 26.514, 17.713], [2.291, 16.727, 17.574], [1.105, 18.977, 17.645], [5.754, 21.443, 17.513], [4.547, 23.884, 17.602], [3.527, 26.322, 17.549], [1.666, 12.808, 19.915], [4.562, 12.784, 19.873], [3.707, 15.285, 19.862], [2.82, 17.784, 19.9], [1.815, 20.255, 19.891], [0.791, 22.716, 19.873], [-0.227, 25.198, 19.869], [6.52, 15.319, 19.918], [5.673, 17.77, 19.864], [4.687, 20.255, 19.865], [3.675, 22.717, 19.86], [2.649, 25.194, 19.845], [2.715, 14.057, 22.084], [5.577, 14.057, 22.084], [4.623, 16.535, 22.084], [3.669, 19.014, 22.084], [2.715, 21.492, 22.084], [1.761, 23.97, 22.084], [0.807, 26.448, 22.084], [1.761, 16.535, 22.084], [0.807, 19.014, 22.084], [5.577, 21.492, 22.084], [4.623, 23.97, 22.084], [3.669, 26.448, 22.084], [1.761, 12.818, 24.306], [4.623, 12.818, 24.306], [3.669, 15.296, 24.306], [2.715, 17.774, 24.306], [1.761, 20.253, 24.306], [0.807, 22.731, 24.306], [-0.147, 25.209, 24.306], [6.531, 15.296, 24.306], [5.577, 17.774, 24.306], [4.623, 20.253, 24.306], [3.669, 22.731, 24.306], [2.715, 25.209, 24.306]]}, "notes_on_the_results": {"warnings": ["The ceramic's top, from which the height is taken, is at its highest N, and 0.45 Å above the bare face's. Of the atoms in its outer 1 Å, 5 of 6 N have risen by 0.11 to 0.45 Å. The rest have kept their heights within 0.1 Å."]}, "run_times": ["search of a film's placings with PET-MAD (144 atoms): 125 s on 16 vCPUs (AMD EPYC).", "r²SCAN+rVV10 relaxation of a slab, 5 runs (48 to 144 atoms): 70 to 1,345 s each on 16 vCPUs (AMD EPYC, Intel Xeon)."]}